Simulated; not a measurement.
{"formula": "Sr2Hf3S8", "space_group": "C2/m", "property": "shifts of the vibrations at Γ with pressure", "method": {"name": "harmonic modes at Γ, from force constants by displacements in r²SCAN+rVV10, in cells with 2% less and more volume, with the shape and atoms relaxed", "program": "The DFT code, with our own scripts for the modes and their slopes", "known_error": "In our tests on 14 insulators without moments, half of 62 measured slopes, all under 10 cm⁻¹ per GPa, were met within 0.4, and nine in ten within 1.1."}, "notes": ["A Grüneisen parameter is −d ln ν/d ln V, and a slope is that times the frequency over the bulk modulus, both at zero pressure and 0 K.", "In our tests, two codes' Grüneisen parameters differed by up to 0.15 for lines above 170 cm⁻¹, and mostly by up to 0.4 for those from 90 to 150, and none under 90 was compared. For a line near 90 cm⁻¹ that pressure softens fast, they were −5.9 and −4.4.", "Polar modes are taken at their transverse frequencies.", "The cell's angles change too, so the axes' changes needn't add up to the volume's.", "The values leave out spin–orbit coupling.", "The remaining notes are on the crystal's structure and ground state.", "The gap in r²SCAN+rVV10 is typically 20 to 30% too narrow, by our tests."], "structure": {"cell": {"a": 14.247, "b": 7.526, "c": 6.453, "beta": 108.59}, "sites": [["Sr", "4i", 0.2624, 0, 0.8335], ["Hf", "2a", 0, 0, 0], ["Hf", "4h", 0, 0.2627, 0.5], ["S", "4i", 0.1033, 0, 0.402], ["S", "4i", 0.3878, 0, 0.5468], ["S", "8j", 0.1049, 0.2332, 0.8981]], "relaxed_in": "r²SCAN+rVV10", "starting_structure": "a calculated one from the Alexandria database"}, "values": {"highest_mode_slope_cm-1_per_GPa": 5.5, "highest_mode_gruneisen_parameter": 0.88, "least_gruneisen_parameter_of_modes_from_50_cm-1": 0.1, "modes": [{"frequency_cm-1": 61, "symmetry": "Bg", "allowed_in": "Raman", "gruneisen_parameter": 0.2, "slope_cm-1_per_GPa": 0.2, "kinetic_energy_and_motion": "Hf 86%"}, {"frequency_cm-1": 65, "symmetry": "Bu", "allowed_in": "infrared", "gruneisen_parameter": 0.3, "slope_cm-1_per_GPa": 0.3, "kinetic_energy_and_motion": "Hf 81%"}, {"frequency_cm-1": 70, "symmetry": "Au", "allowed_in": "infrared", "gruneisen_parameter": 0.3, "slope_cm-1_per_GPa": 0.4, "kinetic_energy_and_motion": "Hf 54%, Sr 35%"}, {"frequency_cm-1": 80, "symmetry": "Bg", "allowed_in": "Raman", "gruneisen_parameter": 0.1, "slope_cm-1_per_GPa": 0.1, "kinetic_energy_and_motion": "Hf 64%, Sr 25%"}, {"frequency_cm-1": 96, "symmetry": "Bu", "allowed_in": "infrared", "gruneisen_parameter": 0.7, "slope_cm-1_per_GPa": 1.1, "kinetic_energy_and_motion": "Sr 47%, Hf 32%, S 20%"}, {"frequency_cm-1": 98, "symmetry": "Ag", "allowed_in": "Raman", "gruneisen_parameter": 0.9, "slope_cm-1_per_GPa": 1.5, "kinetic_energy_and_motion": "Sr 76%, S 16%"}, {"frequency_cm-1": 107, "symmetry": "Au", "allowed_in": "infrared", "gruneisen_parameter": 0.8, "slope_cm-1_per_GPa": 1.5, "kinetic_energy_and_motion": "Hf 60%, Sr 29%"}, {"frequency_cm-1": 111, "symmetry": "Ag", "allowed_in": "Raman", "gruneisen_parameter": 1.5, "slope_cm-1_per_GPa": 2.9, "kinetic_energy_and_motion": "Sr 67%, S 27%"}, {"frequency_cm-1": 120, "symmetry": "Bu", "allowed_in": "infrared", "gruneisen_parameter": 0.8, "slope_cm-1_per_GPa": 1.7, "kinetic_energy_and_motion": "Hf 57%, Sr 22%, S 21%"}, {"frequency_cm-1": 124, "symmetry": "Ag", "allowed_in": "Raman", "gruneisen_parameter": 1.1, "slope_cm-1_per_GPa": 2.5, "kinetic_energy_and_motion": "S 64%, Sr 31%"}, {"frequency_cm-1": 127, "symmetry": "Bu", "allowed_in": "infrared", "gruneisen_parameter": 1.6, "slope_cm-1_per_GPa": 3.6, "kinetic_energy_and_motion": "S 51%, Hf 26%, Sr 23%"}, {"frequency_cm-1": 135, "symmetry": "Bg", "allowed_in": "Raman", "gruneisen_parameter": 0.7, "slope_cm-1_per_GPa": 1.7, "kinetic_energy_and_motion": "Sr 46%, Hf 33%, S 20%"}, {"frequency_cm-1": 157, "symmetry": "Ag", "allowed_in": "Raman", "gruneisen_parameter": 0.9, "slope_cm-1_per_GPa": 2.6, "kinetic_energy_and_motion": "Hf 73%"}, {"frequency_cm-1": 165, "symmetry": "Au", "allowed_in": "infrared", "gruneisen_parameter": 1.4, "slope_cm-1_per_GPa": 3.8, "kinetic_energy_and_motion": "S 79%, Hf 20%; stretches Hf–S"}, {"frequency_cm-1": 168, "symmetry": "Bg", "allowed_in": "Raman", "gruneisen_parameter": 1.7, "slope_cm-1_per_GPa": 4.8, "kinetic_energy_and_motion": "S 77%, Sr 22%"}, {"frequency_cm-1": 172, "symmetry": "Bu", "allowed_in": "infrared", "gruneisen_parameter": 1.6, "slope_cm-1_per_GPa": 4.8, "kinetic_energy_and_motion": "Sr 47%, Hf 30%, S 24%"}, {"frequency_cm-1": 183, "symmetry": "Bu", "allowed_in": "infrared", "gruneisen_parameter": 1.23, "slope_cm-1_per_GPa": 3.9, "kinetic_energy_and_motion": "S 81%"}, {"frequency_cm-1": 189, "symmetry": "Au", "allowed_in": "infrared", "gruneisen_parameter": 1.29, "slope_cm-1_per_GPa": 4.2, "kinetic_energy_and_motion": "S 86%"}, {"frequency_cm-1": 204, "symmetry": "Bu", "allowed_in": "infrared", "gruneisen_parameter": 1.36, "slope_cm-1_per_GPa": 4.8, "kinetic_energy_and_motion": "S 80%, Hf 15%; stretches Hf–S"}, {"frequency_cm-1": 214, "symmetry": "Bg", "allowed_in": "Raman", "gruneisen_parameter": 1.07, "slope_cm-1_per_GPa": 4.0, "kinetic_energy_and_motion": "S 99%; stretches Hf–S"}, {"frequency_cm-1": 221, "symmetry": "Ag", "allowed_in": "Raman", "gruneisen_parameter": 1.28, "slope_cm-1_per_GPa": 4.9, "kinetic_energy_and_motion": "S 90%"}, {"frequency_cm-1": 242, "symmetry": "Ag", "allowed_in": "Raman", "gruneisen_parameter": 0.83, "slope_cm-1_per_GPa": 3.5, "kinetic_energy_and_motion": "S 97%; stretches Hf–S"}, {"frequency_cm-1": 248, "symmetry": "Bg", "allowed_in": "Raman", "gruneisen_parameter": 1.02, "slope_cm-1_per_GPa": 4.4, "kinetic_energy_and_motion": "S 94%; stretches Hf–S"}, {"frequency_cm-1": 250, "symmetry": "Au", "allowed_in": "infrared", "gruneisen_parameter": 1.11, "slope_cm-1_per_GPa": 4.8, "kinetic_energy_and_motion": "S 98%; stretches Hf–S"}, {"frequency_cm-1": 257, "symmetry": "Bu", "allowed_in": "infrared", "gruneisen_parameter": 0.95, "slope_cm-1_per_GPa": 4.2, "kinetic_energy_and_motion": "S 90%; stretches Hf–S"}, {"frequency_cm-1": 260, "symmetry": "Bg", "allowed_in": "Raman", "gruneisen_parameter": 1.09, "slope_cm-1_per_GPa": 4.9, "kinetic_energy_and_motion": "S 94%; stretches Hf–S"}, {"frequency_cm-1": 292, "symmetry": "Bu", "allowed_in": "infrared", "gruneisen_parameter": 1.4, "slope_cm-1_per_GPa": 7.1, "kinetic_energy_and_motion": "S 87%; stretches Hf–S"}, {"frequency_cm-1": 292, "symmetry": "Au", "allowed_in": "infrared", "gruneisen_parameter": 1.47, "slope_cm-1_per_GPa": 7.5, "kinetic_energy_and_motion": "S 91%; stretches Hf–S"}, {"frequency_cm-1": 295, "symmetry": "Ag", "allowed_in": "Raman", "gruneisen_parameter": 0.86, "slope_cm-1_per_GPa": 4.4, "kinetic_energy_and_motion": "S 96%; stretches Hf–S"}, {"frequency_cm-1": 311, "symmetry": "Bg", "allowed_in": "Raman", "gruneisen_parameter": 1.27, "slope_cm-1_per_GPa": 6.8, "kinetic_energy_and_motion": "S 97%; stretches Hf–S"}, {"frequency_cm-1": 312, "symmetry": "Ag", "allowed_in": "Raman", "gruneisen_parameter": 1.16, "slope_cm-1_per_GPa": 6.3, "kinetic_energy_and_motion": "S 97%; stretches Hf–S"}, {"frequency_cm-1": 316, "symmetry": "Bu", "allowed_in": "infrared", "gruneisen_parameter": 1.03, "slope_cm-1_per_GPa": 5.7, "kinetic_energy_and_motion": "S 87%; stretches Hf–S"}, {"frequency_cm-1": 328, "symmetry": "Au", "allowed_in": "infrared", "gruneisen_parameter": 0.62, "slope_cm-1_per_GPa": 3.5, "kinetic_energy_and_motion": "S 98%; stretches Hf–S"}, {"frequency_cm-1": 328, "symmetry": "Bu", "allowed_in": "infrared", "gruneisen_parameter": 1.05, "slope_cm-1_per_GPa": 6.0, "kinetic_energy_and_motion": "S 95%; stretches Hf–S"}, {"frequency_cm-1": 354, "symmetry": "Ag", "allowed_in": "Raman", "gruneisen_parameter": 0.78, "slope_cm-1_per_GPa": 4.8, "kinetic_energy_and_motion": "S 98%; stretches Hf–S"}, {"frequency_cm-1": 363, "symmetry": "Ag", "allowed_in": "Raman", "gruneisen_parameter": 0.88, "slope_cm-1_per_GPa": 5.5, "kinetic_energy_and_motion": "S 100%; stretches Hf–S"}], "bulk_modulus_GPa": 58, "percent_change_of_axes_for_1_percent_of_volume": {"a": 0.43, "b": 0.38, "c": 0.23}}, "ground_state": {"method": "r²SCAN+rVV10", "program": "dft", "energy_above_hull_meV_per_atom": 33, "magnetic_order": "none"}, "notes_on_the_results": {"notes": ["A separate calculation of its harmonic spectrum, by frozen waves, found no imaginary mode at its own wavevectors."]}, "run_times": {"this_property": ["r²SCAN+rVV10 relaxation in a fixed cell, 7 runs (13 atoms, 135 k-points): from 15 s (3 steps) to 29 s (5 steps) on 16 vCPUs (AMD EPYC), summing to 2.6 min.", "r²SCAN+rVV10 finite-difference Γ-point phonons with their ground state, 3 runs (13 atoms, 48 k-points): 60 s to 3.0 min each on 16 vCPUs, summing to 6.7 min.", "Together these used 2.5 vCPU-hours."]}}